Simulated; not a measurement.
{"formula": "NaZnSiO3(OH)", "space_group": "P2_12_12_1", "property": "band gap under pressure", "method": {"name": "r²SCAN, from cells of slightly less and more volume with the shape and atoms relaxed, at 0 K", "program": "dft", "known_error": "In our tests of r²SCAN on nine mostly stiff crystals without moments, the gap's dE/d ln V was on average 1.0 eV from the measured one and its dE/dP 7 meV per GPa, though a soft crystal's error per GPa can be many times that."}, "notes": ["The remaining notes are on the crystal's structure and ground state.", "The gap in r²SCAN is typically 20 to 30% too narrow, by our tests."], "structure": {"cell": {"a": 5.143, "b": 7.648, "c": 9.359}, "sites": [["Na", "4a", 0.0263, 0.2085, 0.3342], ["Zn", "4a", 0.0224, 0.1102, 0.9897], ["H", "4a", 0.0252, 0.2815, 0.6232], ["Si", "4a", 0.0111, 0.4853, 0.8386], ["O", "4a", 0.0815, 0.9625, 0.8263], ["O", "4a", 0.107, 0.1683, 0.5912], ["O", "4a", 0.1321, 0.832, 0.5691], ["O", "4a", 0.1752, 0.5187, 0.3501]], "relaxed_in": "r²SCAN", "starting_structure": "a calculated one from the Materials Project"}, "values": {"gap_slope_with_pressure_meV_per_GPa": 33.7, "gap_slope_with_log_volume_eV": -2.46, "least_direct_gap_slope_with_log_volume_eV": -2.46, "hydrostatic_bulk_modulus_GPa": 72.8}, "ground_state": {"method": "r²SCAN", "program": "dft", "energy_above_hull_meV_per_atom": 0, "band_gap_eV": 4.1, "magnetic_order": "none"}, "notes_on_the_results": {"notes": ["With 2% less and more volume (steps of 0.02 in ln V), and the shape and atoms relaxed, the pressure changes by +1.51 and −1.40 GPa, which is a bulk modulus of 72.8 GPa. Each 1% of volume changes a by 0.34%, b by 0.34% and c by 0.32%.", "The r²SCAN gap changes by +49 meV when squeezed and by −49 meV when stretched, so dE/d ln V is −2.46 eV and dE/dP is 33.7 meV per GPa.", "The gap stays direct, so the least direct gap has nearly the same slope."]}, "run_times": {"this_property": ["r²SCAN relaxation in a fixed cell, 4 runs (32 atoms, 108 k-points): from 78 s (4 steps) to 6.5 min (6 steps) on 4 vCPUs (Intel Xeon), summing to 13 min.", "r²SCAN relaxation in a fixed cell, 2 runs (32 atoms, 108 k-points): 27 s (2 steps) and 33 s (4 steps) on 16 vCPUs (AMD EPYC).", "r²SCAN single point with band energies, 3 runs (32 atoms, 45 k-points, bands at 27 k-points): 13 to 14 s each on 16 vCPUs (AMD EPYC), summing to 40 s.", "Together these used 80 vCPU-minutes."]}}